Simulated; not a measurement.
{"formula": "AgPdPtO4", "space_group": "Imma", "property": "effective masses", "method": {"name": "r²SCAN without spin–orbit coupling or phonons, as the bare bands' conductivity masses, averaged over each edge's carriers at 300 K", "program": "The DFT code and BoltzTraP2 26.3.1", "known_error": "We have no test on magnets or on bands as narrow as its holes', whose masses depend strongly on the functional, and whose real carriers often hop as small polarons."}, "notes": ["A carrier's mass is the harmonic mean over directions.", "The distance to the next band is the least at one k-point, among the states within 0.1 eV of the edge.", "Spin–orbit coupling on its heavy atoms can change the masses markedly.", "The moments are held in their order, which a real crystal may have lost at 300 K. Another order, even of nearly the same energy, can halve or double a heavy mass.", "The remaining notes are on the crystal's structure and ground state.", "r²SCAN can choose the wrong magnetic order, or give one to a crystal that really has none."], "caution": "Some of these results are doubtful; see the notes after them.", "values": {"electron_mass_mₑ": 0.84, "electron_masses_by_direction_mₑ": {"along c": 0.72, "along a": 0.76, "along b": 1.2}, "electron_density_of_states_mass_mₑ": 1.3, "effective_density_of_conduction_states_at_300_K_per_cm3": 3.7e+19, "distance_to_the_next_conduction_band_of_its_spin_eV": 0.0, "hole_mass_mₑ": 4.1, "hole_masses_by_direction_mₑ": {"along c": 3.4, "along a": 4.1, "along b": 5.1}, "hole_density_of_states_mass_mₑ": 4.5, "effective_density_of_valence_states_at_300_K_per_cm3": 2.4e+20, "distance_to_the_next_valence_band_of_its_spin_eV": 0.0}, "structure": {"cell": {"a": 6.041, "b": 6.261, "c": 9.56}, "sites": [["Ag", "4e", 0, 0.25, 0.6456], ["Pd", "4c", 0.25, 0.25, 0.25], ["Pt", "4a", 0, 0, 0], ["O", "8h", 0, 0.0367, 0.2099], ["O", "8i", 0.2137, 0.25, 0.0065]], "relaxed_in": "r²SCAN", "starting_structure": "a calculated one from the Alexandria database"}, "ground_state": {"method": "r²SCAN", "program": "dft", "energy_above_hull_meV_per_atom": 70, "magnetic_order": "antiferromagnetic"}, "notes_on_the_results": {"notes": ["The gap of these bands, 0.49 eV, is well under HSE06's, 1.66, but HSE06 can overstate the gaps of such compounds, so either may be the nearer.", "The real crystal may be a metal, without these band edges.", "The magnetic cell is twice as large as the crystal's primitive cell. That folds the bands, so the next band can be the same one, brought from another wavevector.", "The remaining notes are on the crystal's structure and ground state.", "Without a U, the gap in r²SCAN of a compound with moments on an open d shell can be several times too narrow."]}, "run_times": {"this_property": ["r²SCAN single point with band energies, 6 runs (28 atoms, 96 k-points, spin-polarised): from 32 s (bands at 64 k-points) to 2.1 min (bands at 250 k-points) on 16 vCPUs, summing to 7.7 min.", "BoltzTraP2, band interpolation and Boltzmann transport (28 atoms, 18 bands, 533 irreducible k-points): 20 s on 4 vCPUs (AMD EPYC).", "Together these used 2.1 vCPU-hours."]}}